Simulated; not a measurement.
{"material": "C2/m Sr₂Ru₃O₁₀(110) on P6₃/mmc Ti₂AlC(0001)", "family": "joints between two conductors", "design": {"substrate": "Ti2AlC", "film": "Sr2Ru3O10", "fit": 1}, "method": "One abrupt interface between two stoichiometric slabs in vacuum, at 0 K, with the film strained to the substrate. Indices are on the axes of each space group's standard setting. Each crystal was relaxed beforehand in r²SCAN+rVV10 in VASP. The learned potential PET-MAD ranked its faces and endings, and with D3 chose the arrangement, and but for magnetic metals and some other magnets set the film's thinning and inner displacements and each slab's far face, which DFT holds as they are. r²SCAN+rVV10 in our DFT code (PAW, 480 eV, dipole correction) relaxed up to 6 Å on each side of the interface, and the same atoms of each slab alone, for up to three pairs of endings. The values are those of the pair with the highest work of separation less the cost of its two cuts, which is the potential's less what the bare slabs gain in DFT.", "check_against_measurements": {"summary": "The works were compared with published values for 30 pairs. The 6 pairs of solid elements, whose values rest on estimated surface energies, were 0.27 J/m² off (root mean square), but the 24 of a metal on a carbide, nitride or boride, mostly measured as liquid drops and then raised by 28% (the median by which the solid metals' calculated surface energies exceed their liquids' measured surface tensions), were 1.3 J/m² too high on average, and their differences hardly beat predicting none (1.15 against 1.26 J/m²). The work functions of 41 faces, nearly all of elements, were 0.31 eV off, and 0.11 eV too low on average. Works between other compounds, and the distance, are unchecked. About a fifth of the library was added after this comparison: most of its magnets, ordered alloys and semimetals, every crystal of over 24 atoms, and those with Pr, Nd or a noble gas.", "properties": {"work of separation": {"bar": "missed, with an error in a change of 1.18 J/m², against a bar of 0.45 and 1.44 for predicting no change", "least_change_taken_as_resolved": "1.45 J/m²"}, "contact potential": {"bar": "missed, with an error in a change of 0.41 eV, against a bar of 0.30 and 0.82 for predicting no change", "least_change_taken_as_resolved": "0.45 eV"}}}, "warnings": ["Nothing tests how far the two crystals would react in time, or whether this interface could be grown. Other faces, endings or oxygen contents can give very different values."], "caution": "Some of these results are doubtful; see the notes after them.", "substrate": {"formula": "Ti2AlC", "space_group": "P6_3/mmc", "lattice_lengths_A": [3.052, 3.052, 13.682], "face": "(0001)", "cells_in_the_ending": 1, "outer_planes_before_relaxing": "Ti, C at 1.1 Å, Ti at 2.3 Å", "on_the_relaxed_bare_face": "each element's outermost atom lies at a depth of 0.0 Å for Ti, 1.1 Å for C and 4.6 Å for Al", "bare_work_function_eV": 4.82}, "film": {"formula": "Sr2Ru3O10", "space_group": "C2/m", "lattice_lengths_A": [11.014, 5.528, 6.541], "face": "(110)", "cells_in_the_ending": 1, "outer_planes_before_relaxing": "O, Sr at 0.3 Å, RuO₂ at 0.7 Å, O₂ at 1.1 Å", "on_the_relaxed_bare_face": "each element's outermost atom lies at a depth of 0.0 Å for O, 1.3 Å for Ru and 2.1 Å for Sr", "note": "The lattice lengths are the unstrained crystal's, and the bare levels the strained film's.", "bare_work_function_eV": 5.82}, "fit": "3 cells of Sr₂Ru₃O₁₀(110) on 15 of Ti₂AlC(0001), with [1-12] along [5-4-10], in 121.0 Å² and 255 atoms; the film is strained by +2.0% and +0.4% in the plane and −0.6% along its normal", "values": {"work_of_separation_J_per_m2": 8.14, "shortest_distance_across_A": 1.96, "contact_potential_eV": 1.0}, "standard_errors": {}, "definitions": {"work_of_separation_J_per_m2": "The energy to part the interface into two relaxed slabs, with the film still strained.", "shortest_distance_across_A": "The shortest distance between an atom of the substrate and one of the film.", "contact_potential_eV": "The film's work function less the substrate's, on the bare faces that join."}, "search": ["the learned potential PET-MAD, with D3's dispersion, relaxed 32 placings of 2 pairs of endings, and has a work of separation of 8.31 J/m² for this one", "Ti₂AlC ends, before relaxing and in one cell of its face, in Ti, C at 1.1 Å, Ti at 2.3 Å", "Sr₂Ru₃O₁₀ ends, before relaxing and in one cell of its face, in O, Sr at 0.3 Å, RuO₂ at 0.7 Å, O₂ at 1.1 Å"], "other_endings": [], "bonding": "shortest distance across 1.96 Å (O–Ti, the film's atom first); contacts within 1.17 times their covalent radii and 0.7 Å of both atoms' shortest: O–Ti 37.2 per nm² at 1.96–2.26 Å, Ru–Ti 2.5 per nm² at 2.64–2.70 Å", "structure": {"cell_A": [[-1.526, 7.929, 0.0], [-15.26, 0.0, 0.0], [0.0, 0.0, 40.32]], "symbols": "Al Ti C Ti Al Ti C Ti Al Ti C Ti Al Ti C Ti Al Ti C Ti Al Ti C Ti Al Ti C Ti Al Ti C Ti Al Ti C Ti Al Ti C Ti Al Ti C Ti Al Ti C Ti Al Ti C Ti Al Ti C Ti Al Ti C Ti Al Ti C Ti Al Ti C Ti Al Ti C Ti Al Ti C Ti Al Ti C Ti Al Ti C Ti Al Ti C Ti Al Ti C Ti Al Ti C Ti Al Ti C Ti Al Ti C Ti Al Ti C Ti Al Ti C Ti Al Ti C Ti Al Ti C Ti O Sr O O Ru O O Ru O O Ru O O Sr O O Sr O O Ru O O Ru O O Ru O O Sr O O Sr O O Ru O O Ru O O Ru O O Sr O O Sr O O Ru O O Ru O O Ru O O Sr O O Sr O O Ru O O Ru O O Ru O O Sr O O Sr O O Ru O O Ru O O Ru O O Sr O O Sr O O Ru O O Ru O O Ru O O Sr O O Sr O O Ru O O Ru O O Ru O O Sr O O Sr O O Ru O O Ru O O Ru O O Sr O", "substrate_atoms": 120, "positions_from_the_learned_potential_A": [[-12.2, 1.76, 6.54], [-10.68, 0.88, 8.77], [-13.73, 7.93, 9.93], [-12.21, 1.76, 11.08], [-10.68, 0.88, 13.33], [-12.21, 1.75, 15.56], [-13.75, 7.92, 16.69], [-10.72, 0.88, 17.97], [-13.73, 4.4, 6.54], [-12.21, 3.52, 8.77], [-13.73, 2.64, 9.93], [-13.73, 4.4, 11.08], [-12.21, 3.52, 13.33], [-13.73, 4.41, 15.55], [-13.73, 2.63, 16.66], [-12.23, 3.52, 17.91], [-15.25, 7.05, 6.54], [-13.73, 6.17, 8.77], [-15.26, 5.29, 9.93], [-15.26, 7.05, 11.08], [-13.73, 6.17, 13.33], [-15.26, 7.05, 15.56], [-15.27, 5.28, 16.65], [-13.8, 6.14, 18.01], [-9.15, 1.76, 6.54], [-7.63, 0.88, 8.77], [-10.68, 7.93, 9.93], [-9.15, 1.76, 11.08], [-7.63, 0.88, 13.33], [-9.15, 1.75, 15.57], [-10.69, 7.92, 16.71], [-7.61, 0.88, 17.93], [-10.68, 4.4, 6.54], [-9.15, 3.52, 8.77], [-10.68, 2.64, 9.93], [-10.68, 4.4, 11.08], [-9.16, 3.52, 13.33], [-10.68, 4.42, 15.58], [-10.69, 2.64, 16.66], [-9.16, 3.55, 17.97], [-12.2, 7.05, 6.54], [-10.68, 6.17, 8.77], [-12.21, 5.29, 9.93], [-12.21, 7.05, 11.08], [-10.68, 6.17, 13.33], [-12.21, 7.05, 15.6], [-12.21, 5.29, 16.69], [-10.7, 6.2, 18.04], [-6.1, 1.76, 6.54], [-4.58, 0.88, 8.77], [-7.63, 7.93, 9.93], [-6.1, 1.76, 11.08], [-4.58, 0.88, 13.33], [-6.09, 1.76, 15.57], [-7.61, 7.91, 16.69], [-4.54, 0.89, 17.93], [-7.62, 4.4, 6.54], [-6.1, 3.52, 8.77], [-7.63, 2.64, 9.93], [-7.63, 4.4, 11.08], [-6.1, 3.52, 13.33], [-7.62, 4.41, 15.59], [-7.62, 2.64, 16.67], [-6.09, 3.5, 17.99], [-9.15, 7.05, 6.54], [-7.63, 6.17, 8.77], [-9.15, 5.29, 9.93], [-9.15, 7.05, 11.08], [-7.63, 6.17, 13.33], [-9.16, 7.04, 15.59], [-9.16, 5.29, 16.72], [-7.61, 6.15, 18.02], [-3.05, 1.76, 6.54], [-1.52, 0.88, 8.77], [-4.58, 7.93, 9.93], [-3.05, 1.76, 11.08], [-1.53, 0.88, 13.33], [-3.04, 1.76, 15.58], [-4.56, 7.92, 16.69], [-1.52, 0.86, 18.0], [-4.57, 4.4, 6.54], [-3.05, 3.52, 8.77], [-4.58, 2.64, 9.93], [-4.58, 4.4, 11.08], [-3.05, 3.52, 13.33], [-4.58, 4.4, 15.59], [-4.56, 2.64, 16.7], [-3.03, 3.52, 18.03], [-6.1, 7.05, 6.54], [-4.58, 6.17, 8.77], [-6.1, 5.29, 9.93], [-6.1, 7.05, 11.08], [-4.58, 6.17, 13.33], [-6.1, 7.04, 15.58], [-6.09, 5.28, 16.72], [-4.54, 6.18, 17.98], [-15.25, 1.76, 6.54], [-13.73, 0.88, 8.77], [-16.78, 7.93, 9.93], [-15.26, 1.76, 11.08], [-13.73, 0.88, 13.33], [-15.26, 1.75, 15.57], [-15.25, 0.0, 16.68], [-13.71, 0.86, 18.01], [-1.52, 4.4, 6.54], [-15.26, 3.52, 8.77], [-1.52, 2.64, 9.93], [-1.52, 4.4, 11.08], [-15.26, 3.52, 13.33], [-1.54, 4.39, 15.56], [-1.53, 2.64, 16.69], [-15.26, 3.53, 17.89], [-3.05, 7.05, 6.54], [-1.52, 6.17, 8.77], [-3.05, 5.29, 9.93], [-3.05, 7.05, 11.08], [-1.53, 6.17, 13.33], [-3.05, 7.05, 15.56], [-3.05, 5.28, 16.69], [-1.53, 6.17, 17.89], [-13.97, 4.64, 33.78], [-1.23, 3.6, 31.63], [-4.75, 5.17, 32.39], [-0.81, 0.46, 32.36], [-3.52, 6.86, 32.36], [-3.61, 2.58, 31.7], [-2.07, 5.77, 32.0], [-4.96, 3.66, 31.27], [-13.85, 4.54, 30.63], [-0.56, 1.9, 30.09], [-2.58, 6.06, 29.98], [-3.57, 4.47, 30.08], [-16.64, 7.46, 30.02], [-14.23, 6.59, 29.38], [-1.11, 4.98, 29.27], [-2.97, 6.21, 28.14], [-5.05, 4.44, 27.81], [-2.69, 3.62, 27.47], [-15.65, 6.82, 27.4], [-1.5, 5.19, 27.35], [-1.8, 1.16, 27.09], [-15.24, 4.08, 26.92], [-3.08, 2.19, 26.23], [-2.1, 5.59, 25.55], [-4.36, 3.22, 25.38], [-15.84, 4.48, 25.12], [-1.7, 2.85, 25.06], [-14.65, 6.05, 25.0], [-2.63, 7.87, 24.66], [-14.38, 3.56, 24.13], [-0.99, 4.9, 23.18], [-3.28, 3.53, 23.22], [-1.5, 2.82, 21.37], [-13.92, 6.21, 21.85], [-14.5, 4.62, 22.45], [-0.36, 0.38, 22.03], [-3.72, 5.35, 21.58], [-12.11, 6.7, 21.12], [-1.47, 4.4, 19.06], [-3.03, 1.74, 19.07], [-5.32, 5.69, 20.56], [-7.65, 4.28, 19.05], [-2.97, 7.07, 19.07], [-1.46, 6.19, 21.06], [-4.55, 4.42, 19.02], [-4.31, 7.28, 33.78], [-6.82, 6.24, 31.63], [-10.34, 7.81, 32.39], [-6.41, 3.11, 32.36], [-7.58, 1.58, 32.36], [-9.21, 5.23, 31.7], [-6.13, 0.49, 32.0], [-10.56, 6.31, 31.27], [-4.19, 7.18, 30.63], [-6.15, 4.55, 30.09], [-6.65, 0.77, 29.98], [-9.16, 7.11, 30.08], [-5.45, 2.17, 30.02], [-3.04, 1.3, 29.38], [-6.71, 7.62, 29.27], [-7.04, 0.92, 28.14], [-10.65, 7.09, 27.81], [-8.29, 6.26, 27.47], [-4.46, 1.53, 27.4], [-7.1, 7.84, 27.35], [-7.4, 3.81, 27.09], [-5.57, 6.72, 26.92], [-8.67, 4.84, 26.23], [-6.17, 0.31, 25.55], [-9.95, 5.87, 25.38], [-6.18, 7.12, 25.12], [-7.3, 5.5, 25.06], [-3.46, 0.77, 25.0], [-6.7, 2.58, 24.66], [-4.7, 6.11, 24.2], [-6.54, 7.47, 23.24], [-8.84, 6.03, 23.21], [-7.15, 5.66, 21.15], [-3.07, 0.68, 21.79], [-4.8, 6.88, 22.49], [-5.94, 2.85, 22.3], [-7.69, 0.02, 21.82], [-1.56, 1.08, 20.7], [-6.1, 7.07, 19.05], [-10.7, 4.38, 18.97], [-8.73, 0.28, 20.21], [-12.39, 6.98, 19.06], [-6.05, 1.75, 18.97], [-5.48, 0.72, 21.14], [-9.03, 7.06, 19.08], [-8.38, 2.0, 33.78], [-10.89, 0.96, 31.63], [-14.41, 2.53, 32.39], [-12.0, 5.75, 32.36], [-13.18, 4.22, 32.36], [-14.8, 7.87, 31.7], [-11.73, 3.13, 32.0], [-14.63, 1.02, 31.27], [-8.26, 1.89, 30.63], [-11.75, 7.19, 30.09], [-12.24, 3.41, 29.98], [-13.23, 1.82, 30.08], [-11.04, 4.82, 30.02], [-8.64, 3.94, 29.38], [-10.77, 2.34, 29.27], [-12.63, 3.56, 28.14], [-14.72, 1.8, 27.81], [-12.36, 0.97, 27.47], [-10.05, 4.17, 27.4], [-11.17, 2.55, 27.35], [-12.99, 6.45, 27.09], [-9.64, 1.44, 26.92], [-14.27, 7.48, 26.23], [-11.77, 2.95, 25.55], [-14.02, 0.58, 25.38], [-10.25, 1.83, 25.12], [-11.37, 0.21, 25.06], [-9.06, 3.41, 25.0], [-12.29, 5.23, 24.66], [-8.74, 0.91, 24.22], [-10.81, 2.12, 23.22], [-13.16, 1.39, 23.42], [-10.5, 0.75, 20.97], [-8.72, 2.95, 21.81], [-9.24, 1.19, 22.42], [-11.3, 5.49, 22.29], [-13.74, 3.08, 21.58], [-7.07, 3.81, 21.18], [-9.19, 1.82, 18.94], [-15.31, 7.03, 18.99], [-15.24, 3.47, 20.43], [-15.24, 1.77, 19.03], [-13.74, 4.37, 19.0], [-11.19, 3.28, 21.08], [-12.22, 1.82, 18.97]], "relaxed_positions_A": [[-12.2, 1.76, 6.54], [-10.68, 0.88, 8.77], [-13.73, 7.93, 9.93], [-12.21, 1.76, 11.08], [-10.68, 0.88, 13.33], [-12.2, 1.75, 15.6], [-13.76, 7.93, 16.76], [-10.72, 0.89, 18.02], [-13.73, 4.4, 6.54], [-12.21, 3.52, 8.77], [-13.73, 2.64, 9.93], [-13.73, 4.4, 11.08], [-12.21, 3.52, 13.33], [-13.73, 4.41, 15.58], [-13.74, 2.63, 16.7], [-12.25, 3.49, 17.95], [-15.25, 7.05, 6.54], [-13.73, 6.17, 8.77], [-15.26, 5.29, 9.93], [-15.26, 7.05, 11.08], [-13.73, 6.17, 13.33], [-15.26, 7.05, 15.59], [-15.27, 5.28, 16.69], [-13.8, 6.13, 18.03], [-9.15, 1.76, 6.54], [-7.63, 0.88, 8.77], [-10.68, 7.93, 9.93], [-9.15, 1.76, 11.08], [-7.63, 0.88, 13.33], [-9.16, 1.75, 15.6], [-10.69, 7.92, 16.76], [-7.55, 0.91, 17.93], [-10.68, 4.4, 6.54], [-9.15, 3.52, 8.77], [-10.68, 2.64, 9.93], [-10.68, 4.4, 11.08], [-9.16, 3.52, 13.33], [-10.69, 4.42, 15.61], [-10.69, 2.64, 16.72], [-9.17, 3.53, 17.96], [-12.2, 7.05, 6.54], [-10.68, 6.17, 8.77], [-12.21, 5.29, 9.93], [-12.21, 7.05, 11.08], [-10.68, 6.17, 13.33], [-12.21, 7.05, 15.65], [-12.22, 5.29, 16.75], [-10.71, 6.14, 18.07], [-6.1, 1.76, 6.54], [-4.58, 0.88, 8.77], [-7.63, 7.93, 9.93], [-6.1, 1.76, 11.08], [-4.58, 0.88, 13.33], [-6.09, 1.77, 15.57], [-7.6, 7.93, 16.69], [-4.54, 0.9, 17.92], [-7.62, 4.4, 6.54], [-6.1, 3.52, 8.77], [-7.63, 2.64, 9.93], [-7.63, 4.4, 11.08], [-6.1, 3.52, 13.33], [-7.63, 4.42, 15.61], [-7.62, 2.66, 16.69], [-6.04, 3.51, 17.96], [-9.15, 7.05, 6.54], [-7.63, 6.17, 8.77], [-9.15, 5.29, 9.93], [-9.15, 7.05, 11.08], [-7.63, 6.17, 13.33], [-9.17, 7.04, 15.61], [-9.16, 5.29, 16.76], [-7.61, 6.19, 17.98], [-3.05, 1.76, 6.54], [-1.52, 0.88, 8.77], [-4.58, 7.93, 9.93], [-3.05, 1.76, 11.08], [-1.53, 0.88, 13.33], [-3.04, 1.77, 15.57], [-4.57, 7.93, 16.68], [-1.53, 0.86, 17.95], [-4.57, 4.4, 6.54], [-3.05, 3.52, 8.77], [-4.58, 2.64, 9.93], [-4.58, 4.4, 11.08], [-3.05, 3.52, 13.33], [-4.57, 4.4, 15.57], [-4.55, 2.65, 16.72], [-3.04, 3.53, 18.01], [-6.1, 7.05, 6.54], [-4.58, 6.17, 8.77], [-6.1, 5.29, 9.93], [-6.1, 7.05, 11.08], [-4.58, 6.17, 13.33], [-6.1, 7.04, 15.56], [-6.1, 5.29, 16.7], [-4.56, 6.17, 17.9], [-15.25, 1.76, 6.54], [-13.73, 0.88, 8.77], [-16.78, 7.93, 9.93], [-15.26, 1.76, 11.08], [-13.73, 0.88, 13.33], [-15.26, 1.74, 15.58], [-15.26, -0.01, 16.72], [-13.74, 0.86, 18.03], [-1.52, 4.4, 6.54], [-15.26, 3.52, 8.77], [-1.52, 2.64, 9.93], [-1.52, 4.4, 11.08], [-15.26, 3.52, 13.33], [-1.54, 4.39, 15.57], [-1.54, 2.63, 16.7], [-15.28, 3.52, 17.88], [-3.05, 7.05, 6.54], [-1.52, 6.17, 8.77], [-3.05, 5.29, 9.93], [-3.05, 7.05, 11.08], [-1.53, 6.17, 13.33], [-3.04, 7.04, 15.56], [-3.05, 5.27, 16.7], [-1.53, 6.15, 17.92], [-13.72, 4.6, 33.88], [-0.98, 3.56, 31.73], [-4.5, 5.13, 32.49], [-0.56, 0.43, 32.46], [-3.27, 6.83, 32.46], [-3.36, 2.55, 31.8], [-1.82, 5.74, 32.1], [-4.71, 3.63, 31.37], [-13.6, 4.5, 30.73], [-0.31, 1.87, 30.19], [-2.33, 6.02, 30.08], [-3.32, 4.43, 30.18], [-16.39, 7.42, 30.12], [-13.98, 6.55, 29.48], [-0.86, 4.95, 29.37], [-2.72, 6.17, 28.24], [-4.8, 4.41, 27.91], [-2.44, 3.58, 27.57], [-15.4, 6.78, 27.5], [-1.25, 5.16, 27.45], [-1.55, 1.13, 27.19], [-14.99, 4.04, 27.02], [-2.83, 2.16, 26.33], [-1.86, 5.56, 25.65], [-4.11, 3.19, 25.48], [-15.59, 4.44, 25.22], [-1.45, 2.82, 25.17], [-14.4, 6.02, 25.1], [-2.38, 7.83, 24.76], [-14.1, 3.64, 24.12], [-0.72, 4.94, 23.25], [-2.98, 3.71, 23.38], [-1.37, 2.91, 21.44], [-14.15, 6.62, 21.97], [-14.19, 4.74, 22.48], [-1.04, 0.25, 22.29], [-3.6, 5.7, 21.88], [-12.33, 6.9, 21.28], [-1.44, 4.43, 19.1], [-3.01, 1.75, 19.08], [-4.91, 6.08, 20.54], [-7.56, 4.35, 19.11], [-3.11, 7.0, 19.11], [-1.29, 6.34, 21.14], [-4.6, 4.45, 19.04], [-4.06, 7.25, 33.88], [-6.57, 6.21, 31.73], [-10.09, 7.78, 32.49], [-6.16, 3.07, 32.46], [-7.34, 1.54, 32.46], [-8.96, 5.19, 31.8], [-5.89, 0.45, 32.1], [-10.31, 6.27, 31.37], [-3.94, 7.14, 30.73], [-5.9, 4.51, 30.19], [-6.4, 0.73, 30.08], [-8.91, 7.07, 30.18], [-5.2, 2.14, 30.12], [-2.79, 1.26, 29.48], [-6.46, 7.59, 29.37], [-6.79, 0.88, 28.24], [-10.4, 7.05, 27.91], [-8.04, 6.22, 27.57], [-4.21, 1.49, 27.5], [-6.85, 7.8, 27.45], [-7.15, 3.77, 27.19], [-5.32, 6.69, 27.02], [-8.42, 4.8, 26.33], [-5.92, 0.27, 25.65], [-9.7, 5.83, 25.48], [-5.93, 7.08, 25.22], [-7.05, 5.46, 25.17], [-3.21, 0.73, 25.1], [-6.45, 2.55, 24.76], [-4.41, 6.26, 24.22], [-6.3, 7.46, 23.28], [-8.49, 5.98, 23.37], [-6.51, 5.56, 21.35], [-3.3, 1.3, 22.1], [-4.47, 7.38, 22.61], [-6.29, 2.81, 22.11], [-7.79, -0.39, 21.79], [-1.85, 1.24, 20.78], [-6.08, 7.09, 19.06], [-10.7, 4.39, 19.01], [-8.74, 0.32, 20.28], [-12.41, 6.9, 19.2], [-6.05, 1.77, 18.99], [-5.53, 0.61, 21.15], [-9.04, 7.14, 19.07], [-8.13, 1.96, 33.88], [-10.64, 0.92, 31.73], [-14.16, 2.49, 32.49], [-11.75, 5.71, 32.46], [-12.93, 4.18, 32.46], [-14.55, 7.83, 31.8], [-11.48, 3.09, 32.1], [-14.38, 0.99, 31.37], [-8.01, 1.86, 30.73], [-11.5, 7.15, 30.19], [-11.99, 3.38, 30.08], [-12.98, 1.79, 30.18], [-10.79, 4.78, 30.12], [-8.39, 3.91, 29.48], [-10.53, 2.3, 29.37], [-12.39, 3.53, 28.24], [-14.47, 1.76, 27.91], [-12.11, 0.94, 27.57], [-9.8, 4.14, 27.5], [-10.92, 2.51, 27.45], [-12.74, 6.41, 27.19], [-9.39, 1.4, 27.02], [-14.02, 7.44, 26.33], [-11.52, 2.91, 25.65], [-13.77, 0.54, 25.48], [-10.0, 1.8, 25.22], [-11.12, 0.17, 25.17], [-8.81, 3.37, 25.1], [-12.04, 5.19, 24.76], [-8.53, 0.81, 24.21], [-10.54, 2.02, 23.31], [-12.86, 1.46, 23.62], [-10.51, 0.89, 20.9], [-8.92, 4.13, 21.73], [-9.4, 0.62, 22.56], [-12.2, 5.21, 22.32], [-13.67, 3.05, 21.65], [-7.27, 3.9, 21.05], [-9.13, 1.83, 18.98], [-15.34, 7.03, 19.02], [-15.15, 3.52, 20.52], [-15.35, 1.74, 19.11], [-13.8, 4.36, 19.06], [-11.12, 3.31, 21.12], [-12.24, 1.82, 19.01]], "largest_force_eV_per_A": 0.19}, "notes_on_the_results": {"warnings": ["The joined cell has rearranged, moving an atom of O in Sr₂Ru₃O₁₀ by 3.4 Å, and another search could end elsewhere.", "The crystals have begun to react or mix, and the values include that. These atoms have lost at least half of their shortest bonds to their own crystal, and are bonded to the other: 11 O of Sr₂Ru₃O₁₀ (from Ru to Ti).", "Alone, the slab of Sr₂Ru₃O₁₀ has rearranged, moving an atom of Sr by 1.3 Å. Its bare levels are that slab's, and the work is measured against it.", "In the joined cell, through much of the slab of Sr₂Ru₃O₁₀, some distances between neighbours have changed by about 0.6 Å beyond any strain, so it may no longer have the structure that is named."]}, "run_times": ["structure search with the learned potential PET-MAD and D3 (255 atoms): 902 s on 16 vCPUs (Intel Xeon).", "r²SCAN+rVV10 relaxation of a slab in our DFT code, 3 runs (120 to 255 atoms): 231 to 2,477 s each on 16 vCPUs (AMD EPYC, Intel Xeon).", "r²SCAN+rVV10 single point of a slab in our DFT code, 3 runs (120 to 255 atoms): 116 to 771 s each on 16 vCPUs (AMD EPYC, Intel Xeon)."]}